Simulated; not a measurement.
{"formula": "Na3Ag5Br8", "space_group": "R-3m", "property": "band gap", "method": {"name": "HSE06, without phonons or spin–orbit coupling, but for the values that name the coupling", "program": "dft", "known_error": "In our tests on 80 compounds of Cu or Ag, HSE06 missed the measured gap by 0.35 eV on average, and was usually too narrow."}, "values": {"band_gap_eV": 2.52, "gap_type": "direct", "valence_top_at": "Γ", "conduction_bottom_at": "Γ", "least_direct_gap_eV": 2.52, "band_gap_with_spin_orbit_eV": 2.5}, "structure": {"cell": {"a": 8.222, "c": 19.924}, "sites": [["Na", "9d", 0.5, 0, 0.5], ["Ag", "3a", 0, 0, 0], ["Ag", "3b", 0, 0, 0.5], ["Ag", "9e", 0.5, 0, 0], ["Br", "6c", 0, 0, 0.2517], ["Br", "18h", 0.1652, 0.8348, 0.5849]], "relaxed_in": "r²SCAN+rVV10", "starting_structure": "a calculated one from the Alexandria database"}, "ground_state": {"method": "r²SCAN+rVV10", "program": "dft", "energy_above_hull_meV_per_atom": 13, "band_gap_eV": 1.72, "magnetic_order": "none"}, "notes_on_the_results": {"notes": ["The gap with spin–orbit coupling is HSE06's, less the 0.02 eV that the coupling takes from the gap in r²SCAN on this structure."]}, "run_times": {"this_property": ["HSE06 single point with band energies (16 atoms, 3×3×3 k-mesh, bands at 1 k-point): 23 s on 16 vCPUs (AMD EPYC).", "r²SCAN single point, 2 runs (16 atoms): 4 s (3×3×3 k-mesh) and 10 s (5×5×5 k-mesh) on 4 vCPUs (AMD EPYC).", "r²SCAN single point with band energies (16 atoms, 3×3×3 k-mesh, bands at 35 k-points): 7 s on 16 vCPUs (Intel Xeon).", "r²SCAN single point with band energies (16 atoms, 3×3×3 k-mesh, bands at 3 k-points): 6 s on 4 vCPUs (AMD EPYC).", "r²SCAN+SOC single point with band energies (16 atoms, 3×3×3 k-mesh, with a search for the band edges over many further k-points): 20 s on 16 vCPUs (Intel Xeon).", "Together these used 15 vCPU-minutes.", "Of these, the runs added for a study of the band edges with spin–orbit coupling (methods run: r²SCAN, r²SCAN+SOC) used 8.5 vCPU-minutes.", "A calculation may also rest on runs that weren't added for it."]}}